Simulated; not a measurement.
{"material": "amorphous Ta₅₅Hf₂₇Al₁₈ oxide", "nominal_atomic_percent": {"Al": 5.65, "Hf": 8.48, "O": 68.6, "Ta": 17.27}, "how_its_cells_were_made": "The learned potential PET-MAD-S 1.6 cooled 6 melts of about 99 atoms (starting temperature 4000 to 4500 K) at 89 to 99 K/ps, with its pressure corrected to DFT's, to 45% of their starting temperature, and then to 300 K in a few ps. VASP, in r²SCAN+rVV10 without spin, then relaxed each glass's atoms and volume at 0 K. Springs kept the hot anions from pairing. So fast a quench leaves more disorder than a real glass has, and the composition may really crystallise or unmix.", "cell": "Number 2 of 6. One cell's values scatter about the glass's.", "atoms_in_the_cell": {"Al": 5, "Hf": 9, "O": 68, "Ta": 17}, "structure": {"method": "A learned potential's quench, last relaxed in r²SCAN+rVV10 by our DFT code.", "cubic_cell_side_angstrom": 10.843, "positions_angstrom": {"Al": [[0.92, 1.9, 8.48], [1.8, 5.04, 8.92], [10.15, 10.55, 6.19], [3.85, 0.26, 5.01], [8.42, 7.84, 6.11]], "Hf": [[2.42, 8.06, 10.2], [3.08, 6.19, 6.41], [9.04, 8.2, 10.37], [2.89, 1.94, 2.74], [9.79, 0.73, 3.28], [3.16, 2.82, 6.59], [6.0, 4.37, 9.86], [7.44, 10.22, 8.18], [0.71, 2.83, 0.61]], "O": [[4.89, 5.32, 0.34], [0.49, 6.53, 3.25], [0.81, 1.72, 2.35], [8.17, 6.09, 5.51], [3.0, 4.49, 5.14], [9.49, 2.88, 0.04], [2.92, 1.85, 4.82], [2.63, 1.43, 8.12], [4.21, 7.81, 6.86], [8.61, 9.7, 6.62], [1.07, 2.99, 6.83], [6.34, 0.71, 1.76], [0.25, 8.09, 9.58], [7.66, 8.87, 0.91], [5.32, 10.08, 4.86], [2.44, 9.62, 0.63], [7.37, 1.2, 7.41], [3.68, 8.08, 4.06], [2.89, 7.32, 1.37], [7.25, 8.3, 9.14], [4.51, 0.11, 9.77], [5.14, 2.7, 9.39], [8.54, 2.47, 2.94], [0.35, 9.05, 6.59], [10.21, 4.03, 5.02], [4.99, 9.27, 1.88], [9.52, 7.99, 4.67], [5.16, 3.59, 6.1], [9.49, 0.34, 1.22], [4.36, 7.91, 9.7], [10.67, 0.92, 7.39], [3.31, 0.02, 3.25], [8.21, 10.4, 3.34], [9.5, 1.29, 5.27], [10.84, 4.77, 0.72], [7.3, 0.82, 10.03], [3.84, 1.61, 1.0], [6.69, 7.95, 6.51], [2.94, 10.2, 6.2], [1.36, 8.91, 3.05], [4.08, 5.61, 2.91], [5.48, 9.8, 7.87], [10.81, 10.26, 4.52], [5.03, 6.15, 5.31], [6.68, 4.2, 3.8], [2.37, 9.47, 8.72], [9.21, 10.08, 9.4], [8.01, 3.37, 6.02], [9.04, 6.2, 10.57], [5.66, 5.81, 8.48], [3.05, 4.59, 7.72], [6.5, 1.5, 4.41], [0.34, 1.19, 10.08], [4.67, 1.22, 6.58], [10.08, 8.0, 1.27], [0.06, 5.47, 8.56], [2.14, 6.81, 8.21], [2.35, 3.77, 1.57], [9.74, 3.07, 8.3], [4.69, 2.93, 3.12], [1.3, 3.41, 9.57], [6.63, 8.06, 3.64], [1.25, 6.9, 5.85], [8.76, 5.52, 2.76], [7.85, 4.39, 9.25], [9.35, 7.28, 7.56], [2.22, 5.84, 10.44], [6.45, 3.14, 0.83]], "Ta": [[9.63, 4.53, 9.71], [5.59, 7.66, 8.32], [0.47, 8.26, 4.57], [8.49, 4.69, 4.5], [5.36, 1.33, 10.75], [3.6, 10.55, 7.92], [3.29, 5.45, 1.19], [5.31, 8.23, 5.02], [0.33, 7.53, 7.76], [10.02, 2.72, 6.44], [3.11, 9.12, 2.3], [6.68, 2.44, 2.6], [9.25, 0.91, 10.4], [4.75, 4.59, 4.31], [6.44, 2.13, 6.11], [10.22, 6.25, 1.84], [6.82, 9.52, 2.38]]}}, "density": {"method": "The volume that VASP's r²SCAN+rVV10 gave after the learned potential's quench.", "known_error": "It was 4% from the measured density (root mean square) in 45 oxide glasses and dense films.", "g_per_cm3": 7.69}, "thermal_conductivity": {"method": "Calculated by the harmonic theory of Allen and Feldman, in r²SCAN+rVV10 without spin, by our plane-wave PAW DFT code. That relaxed the cell's atoms again at its volume, to 0.003 eV/Å, and found its force constants by perturbation theory, at 500 eV and Γ. They were interpolated to 4×4×4 wavevectors, with the long-ranged forces of the Born charges. A mode's diffusivity sums its couplings to the others by the heat flux, and we gave that sum's delta function a Gaussian's standard deviation of 1.2 meV, which is four spacings of the lower half of the modes. The modes have Bose–Einstein statistics, and the structure is frozen at every temperature. Anharmonicity, the long free paths of sound waves, any electrons' heat and a film's interfaces are left out.", "known_error": "It usually reads low, and it failed its check on films. For about 55 bulk oxide glasses at room temperature, it gave a median 0.8 of the measured value, and 0.65 to 1.1 for eight in ten. About a quarter of those were measured as diffusivities, which we multiplied by our own heat capacities. For 19 oxide and nitride films the median was 0.8 too, but that range was 0.5 to 1.6, and it predicted the changes between one laboratory's films no better than assuming none. In–Zn and In–Ga–Zn oxides read 0.45 to 0.75, and no oxide of Hf or Zr could be checked. Other temperatures are nearly unchecked, and the cold values can be much lower still, as Si₃N₄'s was at 100 K.", "at_300_k_w_per_m_k": 0.727, "along_x_y_and_z_at_300_k_w_per_m_k": [0.695, 0.75, 0.735], "by_temperature_w_per_m_k": {"100 K": 0.354, "150 K": 0.488, "200 K": 0.592, "250 K": 0.669, "300 K": 0.727, "400 K": 0.802, "500 K": 0.846, "600 K": 0.873}}, "dielectric_response": {"method": "Perturbation theory in r²SCAN+rVV10 by our DFT code, on a shifted 2×2×2 mesh, with the ions' part from the harmonic modes at Γ. One soft mode can dominate that part in a cell.", "known_error": "These weren't themselves checked against measurements. In 356 oxide cells both constants were a median 2% above those of a method in VASP, whose static constant erred by about 25% against measured oxides. That one was 1.6 to 1.8 times too high for five of nine films with much La or Zr, and only 0.4 to 0.6 of the four highest measured constants, those of Nb₂O₅, SrTa₂O₆, LaLuO₃ and a bismuth borate.", "electronic_dielectric_constant": 4.13, "static_dielectric_constant": 17.2, "mean_born_charges_e": {"Al": 3.14, "Hf": 5.3, "O": -2.39, "Ta": 5.82}}, "run_times": ["r²SCAN+rVV10 relaxation, perturbation theory with a field and Allen–Feldman sums in our DFT code (99 atoms): 601 s on 16 vCPUs (AMD EPYC)."]}